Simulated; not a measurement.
{"subject": "Diffusion of one Si adatom on Si(100)-(2×1), with one Cl on each dimer atom", "series": ["Adatoms on Si(100)-(2×1), with one Cl on each dimer atom, in which the adatom changes"], "substrate": "The cell has Cl₈H₁₆Si₅₆ and one adatom, in 10.87 × 10.87 Å at 90°, and is 26.4 Å high. The slab was cut from the bulk crystal, with 7 atomic layers and an H-capped back. The lowest 2 layers and their H are held. Its lattice constants are r²SCAN+rVV10's. The clean slab was relaxed in each semilocal method, also from one random shake, which found nothing lower by over 0.02 eV.", "method": {"r²SCAN+rVV10": "Plane-wave PAW in the DFT code, with a cutoff of 510 eV (the middle of a smooth one), 2 × 2 k-points shifted off Γ, Gaussian smearing of 0.01 eV extrapolated to zero, and a dipole correction. Spin is collinear, with a free moment. Each site and saddle is converged to 0.03 eV/Å on DFT's own forces, and each saddle's DFT curvature along its path is negative or nearly zero, unless a doubt says otherwise. Forces had an SCF tolerance of 1e-6 eV an atom, which is looser than the default. Each energy had the default, and the program's search for lower electronic states.", "rev-vdW-DF2": "Converged in the same way in the same cell, with a cutoff of 510 eV. Its points began at r²SCAN+rVV10's, and it had no search of its own for other sites or paths.", "PBEsol": "Converged in the same way in the same cell, with a cutoff of 510 eV. Its points began at r²SCAN+rVV10's, and it had no search of its own for other sites or paths.", "HSE06+D3(BJ)": "Single points on r²SCAN+rVV10's structures, at 510 eV, with the search for lower electronic states. D3 has its published weights, under which its coefficients can jump along a path, so the barriers are HSE06's without it. Only each route's highest saddle was repeated.", "search": "The learned potential PET-MAD-S v1.6.0, corrected to this case's 135 r²SCAN+rVV10 points, proposed the structures. From 14 unlike places it found 4 sites and traced 7 paths between sites. Exchange with the surface's atoms isn't covered. Every energy here is DFT's, but which sites a saddle joins, and the stability of each point in other directions, rest on that corrected potential. Two uncorrected potentials also relaxed starts on and between the surface's caps. DFT tried 4 proposals of theirs, which gave a site under the lowest until then. One more round let routes stop at minima beneath the surface that lie above the lowest site, and gave no clearly lower route on the corrected potential.", "left_out": "The energies have no zero-point or thermal part, and no spin–orbit coupling. The cell is neutral, and the surface has no defects but those named."}, "known_errors": ["Against 87 measured barriers on flat faces, mostly of metals, r²SCAN+rVV10's median error is 26% (0.08 eV), more often too high than too low, which misses our mark of 20%. Between cases that share an adatom or a substrate and differ by over 0.1 eV, it has the right order in 169 of 186 pairs, with a mean error of 47% of the mean difference. The measurements have errors too, and those of different laboratories sometimes differ severalfold. Only 9 of them aren't on metals (Ge(001), Si(001), TiO2(110), graphene), and there the median error is 31% (0.09 eV), or 26% in PBEsol.", "Against 26 measured adsorption energies of metal atoms, nearly all on metals, r²SCAN+rVV10's median error is 26% (0.53 eV; always guessing the measured median gives 15%), and it binds too strongly in 21. That misses our mark of 10%.", "A harder search from other starts, begun on another potential, was made for 19 random cases of this sort (4 slower ones, on the less symmetric faces above all, had not ended, and may do worse). It changed 1 of 18 barriers by over 0.03 eV (+0.12 eV), and 3 more had a value in only one of the searches. Rearranged structures are only met by chance, and it met one over 0.1 eV below the usual search's lowest in 4 of those cases. In one its lowest site was 0.1 eV (3%) lower.", "Thicker or wider slabs of this sort weren't tried with an adatom."], "meanings": "An adsorption energy is from the clean slab and the free atom, and is negative where the atom binds. A barrier for hopping is the highest saddle on the lowest route that was found from the adatom's lowest site to a copy of it, less that site's energy. A structure counts as rearranged, and not as a site, if an atom of the slab has left its place, or if the adatom lies over 2 Å below where it would touch the slab from above (by covalent radii). The capping Cl isn't counted in that height, so a site may lie between the caps or under them. At a site no such Cl has come off the slab.", "doubts": ["Some of these results are doubtful; see the notes after them."], "energies_eV": {"barrier for hopping, in the easiest direction": {"r²SCAN+rVV10": 0.453, "rev-vdW-DF2": 0.495, "PBEsol": 0.548, "HSE06": 0.538}, "barrier for hopping, in any other direction": {"r²SCAN+rVV10": 1.515, "rev-vdW-DF2": 1.41, "PBEsol": 1.632, "HSE06": 1.356}, "adsorption energy": {"r²SCAN+rVV10": -2.082, "rev-vdW-DF2": -2.144, "PBEsol": -2.697, "HSE06+D3(BJ)": -2.143}, "adsorption energy in the rearranged structure": {"r²SCAN+rVV10": -2.806}}, "agreement_between_methods": ["The barrier for hopping spans 0.095 eV among these 4 methods, or 19% of their mean size.", "The adsorption energy spans 0.615 eV among these 4 methods, or 27% of their mean size.", "They agree on the sign of each energy that more than one of them gives."], "routes_in_r²SCAN+rVV10": {"barrier for hopping, in the easiest direction": "The route runs along the dimer rows. On the corrected potential the route has 2 moves, of 2.0 and 1.8 Å, and advances by (-2.7, -2.7) Å.", "barrier for hopping, in any other direction": "The route runs across the dimer rows. On the corrected potential the route has 6 moves, of 2.0, 0.4, 3.7, 3.6, 0.4 and 2.0 Å, and advances by (5.4, -5.4) Å."}, "sites_and_saddles_in_r²SCAN+rVV10": {"lowest site": {"nearest_neighbours_A": "1 Si at 2.39, 2 Si at 2.41", "height_over_the_clean_slab's_outermost_atom_A": -2.21, "most_displaced_atom_of_the_slab": "Cl, by 0.26 Å", "adatom's_Bader_charge_e": 0.16, "adatom's_Hirshfeld_moment_muB": 0.0, "highest_filled_and_lowest_empty_level_at_the_sampled_k_points_from_the_vacuum_eV": {"r²SCAN+rVV10": [-5.63, -4.68], "HSE06+D3(BJ)": [-5.84, -4.57]}, "atoms_around_the_adatom_A": "Si 0.00 0.00 0.00; Si 0.56 0.56 -2.26; Si 2.18 -0.68 -0.77; Si -0.68 2.18 -0.77; Si 1.24 -2.61 0.31; Si -2.61 1.24 0.31; Cl -2.28 0.78 2.30; Cl 0.78 -2.28 2.30; Si -0.59 -3.42 -0.94; Si -3.42 -0.59 -0.94; Si -2.03 -2.03 -2.20; Si -0.74 -0.74 -3.70; Si 4.04 0.19 0.36; Si 0.19 4.04 0.36"}, "saddle of the hop in the easiest direction": {"energy_over_the_lowest_site_eV": 0.453, "nearest_neighbours_A": "1 Si at 2.39, 1 Si at 2.41, 1 Si at 2.61", "height_over_the_clean_slab's_outermost_atom_A": -1.84, "most_displaced_atom_of_the_slab": "Cl, by 0.21 Å", "adatom's_Bader_charge_e": 0.14, "adatom's_Hirshfeld_moment_muB": 0.62, "cell's_moment_muB": 2.0, "highest_filled_and_lowest_empty_level_at_the_sampled_k_points_from_the_vacuum_eV": {"r²SCAN+rVV10": [-4.95, -4.83], "HSE06+D3(BJ)": [-5.29, -4.83]}, "adatom's_rough_share_of_the_motion_along_the_path": 0.72, "atoms_around_the_adatom_A": "Si 0.00 0.00 0.00; Si 1.21 -1.67 -1.21; Si -1.66 1.25 -1.22; Si -0.20 -0.18 -2.60; Si 3.09 -0.74 -0.08; Si -0.76 3.13 -0.08; Cl 2.67 -0.29 1.89; Cl -0.32 2.70 1.90; Si -3.51 0.32 -0.07; Si 0.30 -3.53 -0.06; Cl -3.04 -0.16 1.88; Cl -0.17 -3.05 1.89"}, "saddle of the hop in another direction": {"energy_over_the_lowest_site_eV": 1.515, "nearest_neighbours_A": "2 Cl at 2.37", "height_over_the_clean_slab's_outermost_atom_A": 1.25, "most_displaced_atom_of_the_slab": "Si, by 0.21 Å", "adatom's_Hirshfeld_moment_muB": 0.81, "cell's_moment_muB": 1.0, "adatom's_rough_share_of_the_motion_along_the_path": 0.7, "atoms_around_the_adatom_A": "Si 0.00 0.00 0.00; Cl 1.73 0.95 -1.31; Cl -0.95 -1.73 -1.31; Cl -0.94 3.67 -1.28; Cl -3.67 0.94 -1.28; Si -0.40 -2.31 -3.39; Si 2.31 0.40 -3.39"}, "other site 1": {"energy_over_the_lowest_site_eV": 0.927, "nearest_neighbours_A": "2 Cl at 2.45", "height_over_the_clean_slab's_outermost_atom_A": -0.31, "most_displaced_atom_of_the_slab": "Si, by 0.17 Å", "adatom's_Bader_charge_e": 0.74, "adatom's_Hirshfeld_moment_muB": 0.65, "cell's_moment_muB": 1.0, "atoms_around_the_adatom_A": "Si 0.00 0.00 0.00; Cl 0.13 2.43 0.27; Cl -2.43 -0.13 0.27; Cl 2.98 -0.16 0.27; Cl 0.16 -2.98 0.27; Si -1.18 1.17 -2.86; Si -0.32 3.05 -1.78; Si -3.06 0.32 -1.78; Si 1.63 -1.63 -2.84; Si 3.46 -0.72 -1.70; Si 0.72 -3.46 -1.70; Si 0.23 -0.23 -4.13"}, "other site 2": {"energy_over_the_lowest_site_eV": 0.933, "nearest_neighbours_A": "1 Cl at 2.47, 1 Cl at 2.48, 2 Cl at 2.94", "height_over_the_clean_slab's_outermost_atom_A": -0.28, "most_displaced_atom_of_the_slab": "Si, by 0.16 Å", "adatom's_Hirshfeld_moment_muB": 0.67, "cell's_moment_muB": 1.0, "atoms_around_the_adatom_A": "Si 0.00 0.00 0.00; Cl -0.07 2.46 0.20; Cl 2.47 -0.07 0.20; Cl -2.92 -0.12 0.26; Cl -0.12 -2.93 0.26; Si -1.58 1.22 -2.89; Si 1.23 -1.58 -2.89; Si -0.67 3.08 -1.82; Si 3.08 -0.68 -1.81; Si -3.41 0.35 -1.73; Si 0.36 -3.42 -1.73; Si -0.17 -0.17 -4.17"}, "rearranged structure": {"energy_over_the_lowest_site_eV": -0.723, "nearest_neighbours_A": "1 Cl at 2.08, 1 Si at 2.44", "height_over_the_clean_slab's_outermost_atom_A": -0.28, "most_displaced_atom_of_the_slab": "Cl, by 1.73 Å, with its neighbours 1 Si at 2.08 Å", "adatom's_Bader_charge_e": 1.03, "adatom's_Hirshfeld_moment_muB": 0.0, "highest_filled_and_lowest_empty_level_at_the_sampled_k_points_from_the_vacuum_eV": {"r²SCAN+rVV10": [-5.98, -4.66]}, "atoms_around_the_adatom_A": "Si 0.00 0.00 0.00; Cl 0.81 -0.04 1.91; Si 1.79 -0.56 -1.55; Cl -1.02 -2.54 0.24; Si 0.12 -1.45 -2.98; Cl -1.40 2.98 0.36; Si -0.80 -3.23 -1.76; Si -1.88 3.24 -1.64; Si 2.73 1.21 -2.84; Cl -4.11 -0.03 0.31; Si -2.76 1.39 -2.81"}}, "clean_surface": {"band_edges_on_a_Γ_centred_2x2_mesh_from_the_vacuum_eV": {"r²SCAN+rVV10": [-6.15, -4.9], "HSE06+D3(BJ)": [-6.49, -4.8]}, "the_same_at_the_k_points_of_the_adatom's_runs,_which_can_miss_the_edges": {"r²SCAN+rVV10": [-6.22, -4.71], "HSE06+D3(BJ)": [-6.55, -4.6]}}, "free_atom": {"moment_muB": {"r²SCAN+rVV10": 2.0, "rev-vdW-DF2": 2.0, "PBEsol": 2.0, "HSE06+D3(BJ)": 2.0}}, "notes_on_the_results": {"doubts": ["r²SCAN+rVV10 converged on a lower minimum than the one given, which the search's last paths don't include, so it may have missed a lower site.", "The search met a structure in which the atom has gone beneath the surface, or displaced or reacted with its atoms, and which is 0.72 eV lower in r²SCAN+rVV10. So any barriers are those of a metastable adatom, and the barrier to that structure, which wasn't calculated, may be lower.", "In r²SCAN+rVV10 a path between sites that is lower than the hop leads down into a rearranged structure, on the corrected potential. It wasn't counted as a hop, so the atom may well sink or react before it hops, and no rates are given.", "In r²SCAN+rVV10 the saddle of the hop in another direction, other site 1 and other site 2 have partly filled or nearly touching levels, so the energy and moment there may depend on the cell and the k-mesh, and no polaron was sought.", "For the lowest site, the program warned in HSE06+D3(BJ) that D3's coefficients switch near this geometry, which affects the adsorption energy.", "In HSE06+D3(BJ) the saddle of the hop in another direction has partly filled or nearly touching levels, so the energy and moment there may depend on the cell and the k-mesh, and no polaron was sought.", "In r²SCAN+rVV10 the spin differs between a site and its saddle. The barrier assumes that it changes freely, and a crossing of the two states elsewhere on the path could lie higher."]}, "run_times": ["r²SCAN+rVV10 relaxation of a clean slab (80 atoms): 61 s on 16 vCPUs (AMD EPYC).", "search for sites and paths on the learned potential PET-MAD-S v1.6.0 (81 atoms): 470 s on 8 vCPUs (AMD EPYC).", "r²SCAN+rVV10 single points that steer the search in the DFT code, 20 runs (81 atoms): 68 to 346 s each on 16 vCPUs (AMD EPYC, AMD EPYC 9755, Intel Xeon, Intel Xeon 6975P-C).", "search for sites and paths on the learned potential PET-MAD-S v1.6.0, corrected to the DFT points so far, 11 runs (81 atoms): 311 to 1,365 s each on 8 vCPUs (AMD EPYC).", "r²SCAN+rVV10 points that settle a minimum, and its search for lower states, in the DFT code, 10 runs (81 atoms): 176 to 846 s each on 16 vCPUs (AMD EPYC, AMD EPYC 9755, Intel Xeon).", "r²SCAN+rVV10 points that settle a saddle, and its search for lower states, in the DFT code, 10 runs (81 atoms): 282 to 4,633 s each on 16 vCPUs (AMD EPYC, AMD EPYC 9755, Intel Xeon).", "search for sites between the caps, on the learned potential PET-MAD-S v1.6.0 (81 atoms): 170 s on 16 vCPUs (AMD EPYC).", "search for sites between the caps, on the learned potential PET-OMat-S v1.0.0 (81 atoms): 62 s on 16 vCPUs (AMD EPYC).", "r²SCAN+rVV10 single point of a clean slab, with the search for lower states, in the DFT code (80 atoms): 48 s on 16 vCPUs (AMD EPYC).", "r²SCAN+rVV10 states of a free atom in the DFT code (1 atoms): 153 s on 8 vCPUs (AMD EPYC).", "r²SCAN+rVV10 single point of a clean slab, for its band edges, in the DFT code (80 atoms): 9 s on one H200.", "r²SCAN+rVV10 single points for the adatom's vibrations in the DFT code, 3 runs (81 atoms): 104 to 283 s each on 16 vCPUs (Intel Xeon, Intel Xeon 6975P-C).", "rev-vdW-DF2 relaxation of a clean slab, 2 runs (80 atoms): 29 to 65 s each on 16 vCPUs (AMD EPYC).", "rev-vdW-DF2 single point of a clean slab, with the search for lower states, in the DFT code (80 atoms): 61 s on 16 vCPUs (AMD EPYC).", "rev-vdW-DF2 states of a free atom in the DFT code (1 atoms): 146 s on 8 vCPUs (AMD EPYC).", "rev-vdW-DF2 points that settle a saddle, and its search for lower states, in the DFT code, 3 runs (81 atoms): 376 to 1,039 s each on 16 vCPUs (Intel Xeon).", "rev-vdW-DF2 points that settle a minimum, and its search for lower states, in the DFT code (81 atoms): 178 s on 16 vCPUs (Intel Xeon).", "PBEsol relaxation of a clean slab, 2 runs (80 atoms): 17 to 48 s each on 16 vCPUs (AMD EPYC).", "PBEsol single point of a clean slab, with the search for lower states, in the DFT code (80 atoms): 51 s on 16 vCPUs (AMD EPYC).", "PBEsol states of a free atom in the DFT code (1 atoms): 57 s on 8 vCPUs (AMD EPYC).", "PBEsol points that settle a saddle, and its search for lower states, in the DFT code, 3 runs (81 atoms): 351 to 549 s each on 16 vCPUs (AMD EPYC, Intel Xeon).", "PBEsol points that settle a minimum, and its search for lower states, in the DFT code (81 atoms): 230 s on 16 vCPUs (Intel Xeon).", "HSE06+D3(BJ) single point of a clean slab, with the search for lower states, in the DFT code (80 atoms): 27 s on one H200.", "HSE06+D3(BJ) states of a free atom in the DFT code (1 atoms): 137 s on 8 vCPUs (AMD EPYC).", "HSE06+D3(BJ) single point of a clean slab, for its band edges, in the DFT code (80 atoms): 8 s on one H200.", "HSE06+D3(BJ) single points, with the search for lower states, in the DFT code (81 atoms): 71 s on one H100."]}